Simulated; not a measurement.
{"formula": "Mg2NiAl3", "space_group": "P6_3/mmc", "property": "optical response and colour of a metal", "method": {"name": "r²SCAN", "program": "dft", "known_error": "In our tests on 21 metals, its reflectance near 633 nm missed the measured one by 4 percentage points in the median, but by 19 to 28 in copper, TiN and AuAl₂, and in an earlier test by 38 in VN."}, "notes": ["The spectrum is that of independent particles, without local fields or spin–orbit coupling. The free electrons' damping isn't calculated, but taken as 0.1 eV. The transitions between bands are smeared by 0.1 eV, and their lifetimes, which would smooth peaks and dips, are left out.", "A reflectance is a flat surface's at normal incidence, and the colour is that of its mirror reflection in daylight. They and ε are means over polarisations. The film is free-standing and has that mean ε, and the sunlight is AM1.5G. The sphere is far smaller than the wavelength, and a value for a range is a mean over photon energy. The dip is the lowest clear local minimum from 390 to 750 nm, and its place is only rough.", "The lowest plasmon is taken as the first energy at which ε₁ rises through zero with an ε₂ under 2, or under 5 if that zero is sharp. The strongest peak of energy loss can lie far higher. Over 8 eV ε₁ often grazes zero, so the plasmon can be many eV wide, and another zero could have counted. Its energy hasn't been tested against measurement."], "values": {"unscreened_plasma_energy_of_free_electrons_eV": 5.17, "least_unscreened_plasma_energy_over_polarisations_eV": 4.44, "polarisation_of_plasmon_and_onset": "across c", "lowest_plasmon_eV": 15.13, "interband_onset_eV": null, "reflectance_percent": {"450 nm": 64, "550 nm": 69, "633 nm": 68, "650 nm": 68}, "permittivity_at_633_nm": {"ε1": -11, "ε2": 33}, "dip_in_reflectance": {"wavelength_nm": 460, "reflectance_percent": 64}, "interband_ε2": {"0.5 eV": 52, "0.75 eV": 44, "1 eV": 56, "1.25 eV": 43, "1.5 eV": 35, "2 eV": 32, "3 eV": 18, "5 eV": 4.5}, "plasmonic_quality_−ε1/ε2_at_633_nm": 0.32, "colour_CIELAB": {"L*": 86, "a*": -1, "b*": 3, "C*": 3}, "sunlight_absorbed_by_an_opaque_piece_percent": 33, "daylight_through_a_10_nm_film_percent": 14, "width_of_hyperbolic_range_eV": 0.0, "absorption_of_a_small_sphere_in_water_um2_per_um3": {"400 to 700 nm": 10, "700 to 1350 nm": 3.3}, "mean_interband_ε2_from_800_to_2500_nm": 45}, "structure": {"cell": {"a": 5.248, "c": 8.128}, "sites": [["Mg", "4f", "1/3", "2/3", 0.0596], ["Ni", "2a", 0, 0, 0], ["Al", "6h", 0.8356, 0.6712, 0.25]], "relaxed_in": "r²SCAN", "starting_structure": "a calculated one from the Alexandria database"}, "ground_state": {"method": "r²SCAN", "program": "dft", "energy_above_hull_meV_per_atom": 23, "magnetic_order": "none"}, "notes_on_the_results": {"notes": ["The free electrons' plasma energy is 5.17 eV (5.5 across c and 4.4 along c). The plasmon is given for light polarised across c, where the crystal conducts best. That polarisation's ε₁ first rises through zero at 0.81 eV, but with an ε₂ of 60 that is too damped to count as a plasmon. The lowest zero that is sharp, or has little loss, is the plasmon at 15.13 eV.", "Up to 8 eV, the mean ε₂ of the transitions between bands has a local peak of 56 at 1.0 eV. For light polarised across c, the ε₂ of the transitions between bands is already over 1 at 0.3 eV, the lowest energy that is looked at, so no onset is given. A clear window, in which it stays under 1 just above the plasmon, is looked for only where the plasmon lies under 5 eV.", "At 633 nm, by axis, ε is −17 + 34i across c and 2.0 + 31i along c. Depending on the polarisation, it reflects 72% across c and 59% along c, a contrast of 12 points by the unrounded values.", "The absorption of a small sphere of it in water has no strong, clear peak between 0.5 and 5 eV, but rises to 71 μm² per μm³ by 5 eV. The sphere's plasmon needs ε₁ near −3.5 and a small ε₂.", "From 0.95 eV to 2.13 eV, ε₁ is negative for one polarisation and positive for another. But to count as hyperbolic it has to be larger in size than ε₂ in both, and no such range is 0.05 eV wide. Within that stretch it comes nearest at 1.38 eV, where ε is −15 + 36i across c and 12 + 30i along c."]}, "run_times": {"this_property": ["r²SCAN single point with independent-particle optics (12 atoms, 486 k-points, 119 bands, k·p interpolation between the k-points): 99 s on 4 vCPUs (AMD EPYC)."]}}